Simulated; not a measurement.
{"formula": "SrCaZn2F8", "space_group": "I-4", "property": "infrared spectrum", "method": {"name": "r²SCAN, from the harmonic vibrations at Γ and the Born charges", "program": "dft", "known_error": "In our tests of r²SCAN on 200 measured infrared and Raman lines of 41 crystals, half of the frequencies were within 1.6% and nine in ten within 7%, soft ones worst, but no intensity was compared with a measurement."}, "notes": ["By symmetry, the optical modes are 6A, seen in Raman spectra alone; and 9B + 9E, seen in both Raman and infrared spectra.", "Only a few kinds of bond are examined in naming a mode's motion, so it may also stretch others.", "The lines are at their harmonic, transverse frequencies. Stability away from Γ wasn't calculated. Intensities are areas, averaged over directions and for a mole of the formula as it's written. A relative one has the largest as 100, and is null where symmetry forbids the line. Brackets give the direction of the field that is absorbed. Only the main shares of the kinetic energy are given.", "The remaining notes are on the crystal's structure and ground state.", "The gap of a halide in r²SCAN is typically 25 to 35% too narrow, by our tests."], "structure": {"cell": {"a": 5.352, "c": 11.311}, "sites": [["Sr", "2a", 0, 0, 0], ["Ca", "2c", 0, 0.5, 0.25], ["Zn", "2b", 0, 0, 0.5], ["Zn", "2d", 0, 0.5, 0.75], ["F", "8g", 0.1619, 0.258, 0.4096], ["F", "8g", 0.1804, 0.756, 0.8332]], "relaxed_in": "r²SCAN", "starting_structure": "a calculated one from the Alexandria database"}, "values": {"infrared_active_lines": 18, "strongest_line_cm-1": 421, "its_intensity_km_per_mol": 801, "total_intensity_km_per_mol": 2681, "highest_polar_longitudinal_frequency_cm-1": 512, "lines": [{"frequency_cm-1": 74, "symmetry": "B (∥ c)", "relative_intensity": 0, "raman_active": true, "kinetic_energy": "Zn 63%, F 28%", "motion": "shifts ZnF₄ groups"}, {"frequency_cm-1": 75, "symmetry": "E (⊥ c)", "relative_intensity": 36, "raman_active": true, "kinetic_energy": "F 83%"}, {"frequency_cm-1": 94, "symmetry": "B (∥ c)", "relative_intensity": 12, "raman_active": true, "kinetic_energy": "F 54%, Zn 41%", "motion": "bends ZnF₄ groups"}, {"frequency_cm-1": 116, "symmetry": "E (⊥ c)", "relative_intensity": 3, "raman_active": true, "kinetic_energy": "Zn 49%, F 36%", "motion": "shifts ZnF₄ groups"}, {"frequency_cm-1": 130, "symmetry": "A", "relative_intensity": null, "raman_active": true, "kinetic_energy": "F 100%", "motion": "turns ZnF₄ groups"}, {"frequency_cm-1": 156, "symmetry": "E (⊥ c)", "relative_intensity": 0, "raman_active": true, "kinetic_energy": "Sr 36%, F 34%, Zn 23%"}, {"frequency_cm-1": 173, "symmetry": "B (∥ c)", "relative_intensity": 15, "raman_active": true, "kinetic_energy": "Sr 48%, F 42%"}, {"frequency_cm-1": 176, "symmetry": "A", "relative_intensity": null, "raman_active": true, "kinetic_energy": "F 100%", "motion": "turns ZnF₄ groups"}, {"frequency_cm-1": 197, "symmetry": "E (⊥ c)", "relative_intensity": 3, "raman_active": true, "kinetic_energy": "F 54%, Zn 23%"}, {"frequency_cm-1": 199, "symmetry": "B (∥ c)", "relative_intensity": 3, "raman_active": true, "kinetic_energy": "F 69%, Ca 18%", "motion": "bends ZnF₄ groups"}, {"frequency_cm-1": 210, "symmetry": "A", "relative_intensity": null, "raman_active": true, "kinetic_energy": "F 100%", "motion": "bends ZnF₄ groups"}, {"frequency_cm-1": 232, "symmetry": "E (⊥ c)", "relative_intensity": 4, "raman_active": true, "kinetic_energy": "Ca 41%, F 40%, Zn 18%"}, {"frequency_cm-1": 249, "symmetry": "B (∥ c)", "relative_intensity": 2, "raman_active": true, "kinetic_energy": "Ca 44%, F 36%"}, {"frequency_cm-1": 259, "symmetry": "E (⊥ c)", "relative_intensity": 75, "raman_active": true, "kinetic_energy": "F 68%, Ca 24%"}, {"frequency_cm-1": 288, "symmetry": "E (⊥ c)", "relative_intensity": 3, "raman_active": true, "kinetic_energy": "F 88%"}, {"frequency_cm-1": 293, "symmetry": "B (∥ c)", "relative_intensity": 48, "raman_active": true, "kinetic_energy": "F 75%, Ca 20%", "motion": "bends ZnF₄ groups"}, {"frequency_cm-1": 300, "symmetry": "B (∥ c)", "relative_intensity": 10, "raman_active": true, "kinetic_energy": "F 85%", "motion": "bends ZnF₄ groups"}, {"frequency_cm-1": 343, "symmetry": "A", "relative_intensity": null, "raman_active": true, "kinetic_energy": "F 100%", "motion": "bends ZnF₄ groups"}, {"frequency_cm-1": 402, "symmetry": "B (∥ c)", "relative_intensity": 19, "raman_active": true, "kinetic_energy": "F 90%", "motion": "stretches Zn–F antisymmetrically"}, {"frequency_cm-1": 421, "symmetry": "E (⊥ c)", "relative_intensity": 100, "raman_active": true, "kinetic_energy": "F 77%, Zn 23%", "motion": "stretches Zn–F antisymmetrically"}, {"frequency_cm-1": 426, "symmetry": "B (∥ c)", "relative_intensity": 0, "raman_active": true, "kinetic_energy": "F 84%, Zn 15%", "motion": "stretches Zn–F antisymmetrically"}, {"frequency_cm-1": 452, "symmetry": "E (⊥ c)", "relative_intensity": 3, "raman_active": true, "kinetic_energy": "F 83%, Zn 17%", "motion": "stretches Zn–F antisymmetrically"}, {"frequency_cm-1": 467, "symmetry": "A", "relative_intensity": null, "raman_active": true, "kinetic_energy": "F 100%", "motion": "stretches Zn–F symmetrically"}, {"frequency_cm-1": 479, "symmetry": "A", "relative_intensity": null, "raman_active": true, "kinetic_energy": "F 100%", "motion": "stretches Zn–F symmetrically"}]}, "ground_state": {"method": "r²SCAN", "program": "dft", "energy_above_hull_meV_per_atom": 20, "magnetic_order": "none"}, "notes_on_the_results": {"notes": ["The Born charges, as means over directions and each element's atoms, are 2.44 for Sr, 2.41 for Ca, 2.11 for Zn and −1.13 for F. A line's dipole needn't follow from the mean Born charges, since their principal values run from −1.44 to −0.85 for F."]}, "run_times": {"this_property": ["r²SCAN DFPT Γ-point phonons, permittivity and Born charges with their ground state (12 atoms, 75 k-points, further k-points of its own for the field's response): 33 s on 16 vCPUs (Intel Xeon)."]}}